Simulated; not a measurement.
{"formula": "InAlP2", "space_group": "I-42d", "property": "relaxed structure and ground state", "method": {"name": "revPBE+D3", "program": "dft", "in_general": "The crystal is relaxed with density functional theory in a plane-wave PAW code, using revPBE+D3, with spin. That is revPBE, a GGA functional, with the D3(BJ) correction for dispersion forces. DFT starts from a learned potential's guess (PET-MAD or PET-OMat) where that lies near the starting structure, and from the starting structure too where the guess goes far. A few collinear magnetic orders are tried wherever a moment survives, and the relaxation keeps the starting symmetry unless such an order lowers it. All this is at 0 K, for perfectly ordered crystals, without zero-point energy, spin–orbit coupling or a Hubbard U.", "caveats": ["The real crystal is zinc blende with In and Al at random. This is an ordered model of it, of the chalcopyrite type."]}, "structure": {"cell": {"a": 5.644, "c": 11.231}, "sites": [["In", "4a", 0, 0, 0], ["Al", "4b", 0, 0, 0.5], ["P", "8d", 0.2786, 0.25, 0.125]], "relaxed_in": "revPBE+D3", "starting_structure": "a calculated one from the Alexandria database", "before_relaxation": {"space_group": "I-42d", "cell": {"a": 5.725, "c": 11.394}, "sites": [["In", "4a", 0, 0, 0], ["Al", "4b", 0, 0, 0.5], ["P", "8d", 0.2781, 0.25, 0.125]]}}, "values": {"volume_Å3_per_atom": 22.36, "density_g_per_cm3": 3.78, "formation_energy_eV_per_atom": -0.34, "band_gap_eV": 1.74, "least_direct_gap_eV": 1.74, "magnetic_order": "none"}, "notes_on_the_results": {"notes": ["Relaxed InAlP₂: space group I-42d, 8 atoms in the primitive cell, 22.36 Å³ per atom, 3.78 g/cm³", "Neighbours: In has 4 P at 2.54 Å [InP₄ tetrahedron]. Al has 4 P at 2.35 Å [AlP₄ tetrahedron]. P has 2 Al at 2.35 Å and 2 In at 2.54 Å. The shortest In–In distance is 3.98 Å, In–Al 3.98 Å and Al–Al 3.98 Å.", "Formation energy: −0.340 eV per atom, from fcc In (space group Fm-3m, not its usual form), fcc Al (space group Fm-3m) and black P (space group Cmce; measured enthalpies usually start from red P or else from white P, which lies higher).", "Magnetism: no moments survive from a start with parallel spins.", "Band gap (revPBE+D3): 1.74 eV, direct, at Γ."]}, "run_times": {"this_calculation": ["The learned potential PET-MAD, first guess at the structure, which DFT may not use (8 atoms): 18 s on 4 vCPUs (Intel Xeon).", "revPBE+D3 single point, 2 runs (8 atoms): 4 s (75 k-points, spin-polarised) and 5 s (200 k-points) on 4 vCPUs (AMD EPYC).", "revPBE+D3 relaxation (8 atoms, 75 k-points, 5 steps): 7 s on 4 vCPUs (AMD EPYC).", "revPBE+D3 single point with band energies, 2 runs (8 atoms, 75 k-points): 4 s (bands at 11 k-points) and 6 s (bands at 38 k-points) on 4 vCPUs (AMD EPYC).", "s-dftd3, D3 dispersion energies at several volumes (8 atoms): 1 s on 4 vCPUs (Intel Xeon).", "Together these used 3.0 vCPU-minutes."]}}